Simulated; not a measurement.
{"formula": "MgCdO2", "space_group": "R-3m", "property": "point defect", "of": {"defect": "interstitial Cd"}, "method": {"name": "HSE06 supercell at one k-point, with the atoms held where r²SCAN left them after a search in PBEsol, and corrected for its size", "program": "VASP 6.6.1, with our DFT code for the band gap and the permittivities, and pydefect 0.10.1 for the correction"}, "notes": ["Charges from +2 to 0 were calculated, in a supercell of 72 atoms whose images lie 9.5 Å apart. There, at one mean-value k-point, away from Γ, VASP relaxed seven defect structures with PBEsol, and then, with r²SCAN, the best at each charge that the defect held. A relaxation stops, often at its first step in the second functional, once it is predicted to gain under 4 meV more in the first or 8 meV in the second, and that gain is counted. One that runs out of steps may have up to 50 meV left. The size correction (after Kumagai and Oba) uses a static permittivity of 13.5 to 14.9 by axis.", "Only its likeliest places were calculated, so a lower one may have been missed. Only the nearest neighbours are listed, so longer bonds may be left out.", "The remaining notes are on the crystal's structure and ground state.", "The gap of an oxide of Zn, Cd, In or tetravalent Sn in r²SCAN is often half the real one."], "caution": "Some of these results are doubtful; see the notes after them.", "values": {"host_band_gap_eV": 2.93, "stable_charges": [2, 0], "further_charges_may_be_stable": true, "transition_levels": [{"charges": "+2/0", "above_valence_band_eV": 2.65, "below_conduction_band_eV": 0.28}]}, "structure": {"cell": {"a": 3.139, "c": 15.717}, "sites": [["Mg", "3a", 0, 0, 0], ["Cd", "3b", 0, 0, 0.5], ["O", "6c", 0, 0, 0.2604]], "relaxed_in": "r²SCAN", "starting_structure": "a calculated one from the Open Quantum Materials Database"}, "ground_state": {"method": "r²SCAN", "program": "our DFT code", "energy_above_hull_meV_per_atom": 59, "magnetic_order": "none"}, "notes_on_the_results": {"notes": ["VASP then ran HSE06 on three of the defect's structures and on the perfect cell, with the atoms held. Those are the states that were stable in r²SCAN or might become so, and the hybrid hasn't tested any other charge. The valence-band top is the perfect cell's highest level, moved by r²SCAN's step from its k-point to the true top, and the gap of 2.9 eV is HSE06's by our DFT code.", "As the Fermi level rises through the gap, the defect's charge goes from +2 to 0. (+2/0) lies 2.65 eV above the valence-band top and 0.28 eV below the conduction-band bottom. It takes more than one electron at once (negative U), and there the charge +1 lies 0.21 eV higher. No negative state was found to be stable in the gap.", "Counting from the valence-band top, the study from r²SCAN's energies, in the same gap, has (+2/0) at 2.81 eV.", "At a charge of +2, it has 4 O at 2.08 to 2.20 Å, 3 Cd at 2.50 Å and 1 Mg at 2.50 Å, and 3 Cd atoms have moved 0.6 to 0.7 Å away from it. At a charge of 0, it has 4 O at 2.11 to 2.31 Å, 1 Cd at 2.38 Å and 3 Mg at 2.54 Å, and one Cd atom has moved 1.0 Å away from it.", "No run was made at a negative charge, since the search stops where PBEsol shows no level of the defect's own for more electrons, so such a state isn't ruled out.", "HSE06 often makes so wide a gap too narrow, by a few tenths of an eV or, in the widest, by over 2 eV, so levels may lie further from one edge or both than is given, and one just inside the true gap may be missed."], "on_the_method": {"known_error": "This sort of defect wasn't checked systematically, but donors' levels deeper than 0.1 eV were 0.3 eV from measured ones on average, and anion vacancies' 0.5 eV."}}, "run_times": {"this_property": ["Our DFT code, r²SCAN single point (4 atoms, 256 k-points): 2 s on 4 vCPUs (Intel Xeon 6975P-C).", "Our DFT code, HSE06 single point with band energies (4 atoms, 256 k-points, bands at 2 k-points): 16 s on 16 vCPUs (AMD EPYC).", "Our DFT code, r²SCAN single point with band energies (4 atoms, 500 k-points, bands at 4 k-points): 9 s on 4 vCPUs (Intel Xeon Platinum 8124M).", "Our DFT code, r²SCAN DFPT Γ-point phonons, permittivity and Born charges with their ground state (4 atoms, 432 k-points, further k-points of its own for the field's response): 20 s on 4 vCPUs (Intel Xeon 6975P-C).", "pydefect, finite-size charge corrections, 9 runs: 2 to 4 s each on 4 vCPUs, summing to 20 s.", "Its runs, timed or not, include those on the perfect crystal, and the semilocal search for the defect's structures."]}}